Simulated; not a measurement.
{"formula": "W2Rh9Cu", "space_group": "P4/mmm", "property": "orbital make-up of the electronic states", "method": {"name": "r²SCAN, with Löwdin's projections of the states", "program": "our DFT code", "known_error": "In our tests on 61 crystals, our DFT code and VASP agreed within 0.05 eV on a centre and 1 point on a share nine times in ten, but another choice of orbitals often changes a share by 10 to 60% of itself, and typically moves a centre by 0.1 eV, or by 0.3 for an early metal's d and 0.7 for a metal's p."}, "notes": ["Our DFT code projects the states on free atoms' orbitals, made orthogonal by Löwdin's method, and our own script averages over energy, so counts and shares are approximate.", "A shell's centre is the mean energy of the middle 80% of its filled states, over all its element's atoms, and its marks are the means around their 10% and 90% points. Its count includes its share of the bonds, so a formally empty shell has one too.", "Energies are from the Fermi level, and states are counted down to −12 eV, or −17 for W 5d. A shell may have gaps between its marks, so its centre is a mean and needn't be a level. Weight in a distant band can pull a mark far out, and the centre too.", "Densities of states are of both spins, and are converged to about 5%, except beside narrow peaks and in dips. Those at the Fermi level are averaged over about 0.1 eV, so beside a steep edge they take in its tail.", "The rest of the states lies in shells that aren't named, such as most elements' outer s, or in no orbital, as between the atoms. Most metals' empty p shells aren't projected on, so their neighbours' counts and shares take in part of that weight.", "These states are calculated without spin–orbit coupling, which would split W 5d."], "structure": {"cell": {"a": 3.824, "c": 11.369}, "sites": [["W", "2g", 0, 0, 0.3249], ["Rh", "1c", 0.5, 0.5, 0], ["Rh", "2e", 0, 0.5, 0.5], ["Rh", "2h", 0.5, 0.5, 0.3345], ["Rh", "4i", 0, 0.5, 0.1684], ["Cu", "1a", 0, 0, 0]], "relaxed_in": "r²SCAN", "starting_structure": "a calculated one from the Alexandria database"}, "values": {"filled_shells": {"W 5d": {"electrons_per_atom": 4.7, "centre_eV": -3.66, "lower_mark_eV": -5.9, "upper_mark_eV": -1.1}, "Rh 4d": {"electrons_per_atom": 8.2, "centre_eV": -3.14, "lower_mark_eV": -5.6, "upper_mark_eV": -0.8}, "Cu 3d": {"electrons_per_atom": 9.7, "centre_eV": -2.56, "lower_mark_eV": -4.1, "upper_mark_eV": -1.2}}, "states_at_the_fermi_level_per_eV_per_atom": 0.6, "mean_states_per_eV_per_atom_in_ranges_from_the_fermi_level": {"−1.5 to 0 eV": 1.1, "−0.3 to 0 eV": 0.71, "0 to 0.3 eV": 0.69, "0 to 1.5 eV": 0.82}, "shares_at_the_fermi_level_percent": {"Rh 4d": 76, "W 5d": 10, "Cu 3d": 4, "the rest": 10}, "states_at_the_fermi_level_per_eV_per_atom_of_its_element": {"W 5d": 0.35, "Rh 4d": 0.61, "Cu 3d": 0.3}}, "ground_state": {"method": "r²SCAN", "program": "our DFT code", "energy_above_hull_meV_per_atom": 12, "magnetic_order": "none"}, "notes_on_the_results": {"notes": ["Within 1.5 eV of the Fermi level the density of states, per eV and atom and averaged over about 0.1 eV, is highest (1.46) at −1.45 eV. Within 1.5 eV of the Fermi level it is lowest (0.56) at +0.75 eV."]}, "run_times": {"this_property": ["Our DFT code, r²SCAN single point with density of states (12 atoms, 243 k-points, 1,734-point k-mesh for the density of states): 17 s on 16 vCPUs (AMD EPYC)."]}}